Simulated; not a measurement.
{"formula": "SrMn2Pt3", "space_group": "P6/mmm", "property": "orbital make-up of the electronic states", "method": {"name": "r²SCAN, with Löwdin's projections of the states", "program": "our DFT code", "known_error": "In our tests on 61 crystals, our DFT code and VASP agreed within 0.05 eV on a centre and 1 point on a share nine times in ten, but another choice of orbitals often changes a share by 10 to 60% of itself, and typically moves a centre by 0.1 eV, or by 0.3 for an early metal's d and 0.7 for a metal's p."}, "notes": ["Our DFT code projects the states on free atoms' orbitals, made orthogonal by Löwdin's method, and our own script averages over energy, so counts and shares are approximate.", "A shell's centre is the mean energy of the middle 80% of its filled states, over all its element's atoms, and its marks are the means around their 10% and 90% points. Its count includes its share of the bonds, so a formally empty shell has one too.", "Energies are from the Fermi level, and states are counted down to −12 eV. A shell may have gaps between its marks, so its centre is a mean and needn't be a level. Weight in a distant band can pull a mark far out, and the centre too.", "Densities of states are of both spins, and are converged to about 5%, except beside narrow peaks and in dips. Those at the Fermi level are averaged over about 0.1 eV, so beside a steep edge they take in its tail.", "The rest of the states lies in shells that aren't named, such as most elements' outer s, or in no orbital, as between the atoms. Most metals' empty p shells aren't projected on, so their neighbours' counts and shares take in part of that weight.", "The empty d shell of Sr is projected on for the shares, and not for the counts.", "The d shell of Sr is wide enough to take in part of the neighbours' states, so its weight at the Fermi level can be too high.", "These states are calculated without spin–orbit coupling, which would split Pt 5d.", "The remaining notes are on the crystal's structure and ground state.", "r²SCAN can give a metal moments that are too large, or that the real one lacks, and can choose the wrong order.", "r²SCAN's large moments on Mn made several metals' volumes over 5% too large in our tests."], "structure": {"cell": {"a": 5.627, "c": 4.109}, "sites": [["Sr", "1a", 0, 0, 0], ["Mn", "2c", "1/3", "2/3", 0], ["Pt", "3g", 0.5, 0, 0.5]], "relaxed_in": "r²SCAN", "starting_structure": "a calculated one from the Alexandria database"}, "values": {"filled_shells": {"Mn 3d": {"electrons_per_atom": 5.5, "centre_eV": -3.15, "lower_mark_eV": -4.9, "upper_mark_eV": -1.3}, "Pt 5d": {"electrons_per_atom": 9.2, "centre_eV": -3.31, "lower_mark_eV": -5.1, "upper_mark_eV": -1.5}}, "states_at_the_fermi_level_per_eV_per_atom": 0.53, "mean_states_per_eV_per_atom_in_ranges_from_the_fermi_level": {"−1.5 to 0 eV": 0.56, "−0.3 to 0 eV": 0.56, "0 to 0.3 eV": 0.42, "0 to 1.5 eV": 0.47}, "shares_at_the_fermi_level_percent": {"Mn 3d": 24, "Pt 5d": 22, "Sr 4d": 18, "the rest": 36}, "states_at_the_fermi_level_per_eV_per_atom_of_its_element": {"Sr 4d": 0.56, "Mn 3d": 0.38, "Pt 5d": 0.24}}, "ground_state": {"method": "r²SCAN", "program": "our DFT code", "energy_above_hull_meV_per_atom": 75, "magnetic_order": "antiferromagnetic"}, "notes_on_the_results": {"notes": ["Within 1.5 eV of the Fermi level the density of states, per eV and atom and averaged over about 0.1 eV, is highest (1.13) at the lower end of that range. Within 1.5 eV of the Fermi level it is lowest (0.31) at −0.85 eV."]}, "run_times": {"this_property": ["Our DFT code, r²SCAN single point with density of states, 2 runs (6 atoms, 441 k-points, 3,136-point k-mesh for the density of states, spin-polarised): 22 to 32 s each on 16 vCPUs.", "Of these, the runs added for the analysis of the shells (methods run: r²SCAN) used 8.5 vCPU-minutes.", "Of these, the runs added for the analysis of the Fermi level (methods run: r²SCAN) used 5.9 vCPU-minutes.", "A calculation may also rest on runs that weren't added for it."]}}